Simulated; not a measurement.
{"formula": "Gd2CoGa8", "space_group": "P4/mmm", "property": "magnetic ground state among collinear orders", "method": {"name": "r²SCAN", "program": "dft", "known_error": "On compounds whose moments are Gd's in our tests, it told rightly whether a magnet has a net moment or is an antiferromagnet in 74 of 88, and gave a net moment to 14 of the 68 antiferromagnets. Its competing phases and elements may have used one too. Put on one zero, their energies agreed within 0.13 meV per atom in nine of ten, but about one magnetic run in fifty ended in another state."}, "notes": ["The moments are spins alone, and a site's is that within a sphere whose radius is about 0.4 of its atom's shortest bond.", "r²SCAN puts the magnetic metals Cr, Fe and Co too low in energy beside many of their compounds, so one that has been made can seem unstable, most of all where that element is among its competing phases.", "r²SCAN can choose the wrong magnetic order in a metal."], "caution": "Some of these results are doubtful; see the notes after them.", "structure": {"cell": {"a": 4.219, "c": 11.08}, "sites": [["Gd", "2g", 0, 0, 0.3047], ["Co", "1a", 0, 0, 0], ["Ga", "2e", 0, 0.5, 0.5], ["Ga", "2h", 0.5, 0.5, 0.3024], ["Ga", "4i", 0, 0.5, 0.1147]], "relaxed_in": "r²SCAN", "starting_structure": "a calculated one from the Materials Project"}, "values": {"magnetic_order": "antiferromagnetic", "kind_of_order_is_decided_in_this_method": true, "net_moment_μB_per_formula_unit": 0.0, "site_moments_μB": {"Gd": [7.1, -7.1]}, "list_of_orders": [{"order": "the ground state's order (spins opposed in half of the Gd–Gd pairs at 4.22 Å, all at 4.32 Å and all at 6.75 Å)", "energy_meV_per_magnetic_atom": -26}, {"order": "spins opposed in half of the Gd–Gd pairs at 4.22 Å, all at 4.32 Å and none at 6.75 Å", "energy_meV_per_magnetic_atom": -25}, {"order": "spins opposed in all of the Gd–Gd pairs at 4.22 Å, none at 4.32 Å and none at 6.75 Å", "energy_meV_per_magnetic_atom": -23}, {"order": "spins opposed in all of the Gd–Gd pairs at 4.22 Å, none at 4.32 Å and all at 6.75 Å", "energy_meV_per_magnetic_atom": -22}, {"order": "parallel spins", "energy_meV_per_magnetic_atom": 0}]}, "measured": ["The measured magnetic order of its Gd atoms is antiferromagnetic, at 2 K, by magnetisation measurements, on a single crystal (Joshi et al., arXiv:0801.4518, 2008).", "A real order can be non-collinear, or repeat over a longer distance than any of the few arrangements that are calculated."], "ground_state": {"method": "r²SCAN", "program": "dft", "energy_above_hull_meV_per_atom": 23}, "notes_on_the_results": {"notes": ["By their coarse meshes of k-points, the list's energies can be several meV off.", "Spins are opposed in half of the Gd–Gd pairs at 4.22 Å and in all at 4.33 Å.", "This is the lowest state found from 12 collinear starts. The list's distances and energies, per Gd, are from rougher runs with fewer k-points, on the structure relaxed from parallel spins. With the two compared states relaxed and with the full k-points, this state lies 25 meV per Gd below parallel spins. The list leaves out further states, from −19.3 up."]}}